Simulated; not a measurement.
{"formula": "Y6PtO12", "space_group": "R-3", "property": "plasma frequency and Fermi velocity", "method": {"name": "r²SCAN", "program": "The DFT code and BoltzTraP2 26.3.1", "known_error": "In our tests on 28 metals, its plasma frequencies missed the measured ones by 13% in the median and were mostly too high, most of all in the magnets Fe and FeSn, at 1.7 and 2.6 times the measured."}, "notes": ["BoltzTraP2 interpolated the bands from 1264 irreducible k-points. The sums over the Fermi surface are at 300 K, without spin–orbit coupling, averaged over magnetic domains. The plasma frequency is Drude's, unscreened. All electrons are taken to have one mean free path λ, which isn't calculated. Correlations that make electrons heavier are left out.", "These are the figures of the magnetic order that is given, and can change much with that order.", "The remaining notes are on the crystal's structure and ground state.", "The ground state's two gaps alone don't show whether spin–orbit coupling has inverted the bands.", "Without a U, r²SCAN can turn an insulating oxide or halide with moments into a metal.", "The magnetic orders were compared without spin–orbit coupling, which is strong on Pt, and can change which is lowest.", "r²SCAN can give a metal moments that are too large, or that the real one lacks, and can choose the wrong order."], "caution": "Some of these results are doubtful; see the notes after them.", "values": {"plasma_frequency_eV": 0.38, "rms_fermi_velocity_1e5_m_per_s": 0.72, "resistivity_times_mean_free_path_1e-16_ohm_m2": 263, "lowest_plasma_frequency_eV": 0.36, "highest_plasma_frequency_eV": 0.43, "resistivity_times_mean_free_path_along_best_axis_1e-16_ohm_m2": 232, "resistivity_times_mean_free_path_along_worst_axis_1e-16_ohm_m2": 282, "spin_polarisation_of_current_percent": -100}, "structure": {"cell": {"a": 9.763, "c": 9.33}, "sites": [["Y", "18f", 0.0432, 0.2549, 0.6449], ["Pt", "3a", 0, 0, 0], ["O", "18f", 0.033, 0.2241, 0.4012], ["O", "18f", 0.0429, 0.1896, 0.8896]], "relaxed_in": "r²SCAN", "starting_structure": "a calculated one from the Alexandria database"}, "ground_state": {"method": "r²SCAN", "program": "dft", "energy_above_hull_meV_per_atom": 49, "magnetic_order": "ferromagnetic", "kind_of_order_is_decided_in_this_method": false}, "notes_on_the_results": {"notes": ["The plasma frequency is 0.36 eV in the ab plane and 0.43 along c, with a root mean square of 0.38.", "The resistivity times λ is 282 × 10⁻¹⁶ Ω m² in the ab plane and 232 along c, with a harmonic mean of 263.", "The mean plasma frequency is 0.01 eV for the majority spin and 0.38 eV for the minority spin, which add in squares. In these sums the two spins have 0.00 and 0.15 states per eV and atom. With one relaxation time, the current's spin polarisation is 100%, in favour of the minority spin.", "In this method it has few carriers, whose number rests on a slight overlap of the bands, so these figures are only rough.", "The remaining notes are on the crystal's structure and ground state.", "The magnetic order is undecided, since the lowest states are too close to rank with confidence.", "A distortion to a lower symmetry strains the crystal by up to 0.4% and shifts atoms by up to 0.03 Å, which is averaged out in the structure that is given.", "By the formula's charges, its Pt has four 5d electrons, and in an octahedron spin–orbit coupling usually leaves such an ion with no moment (J = 0). So the real crystal may well have no moments on Pt, and no order of them. In our tests K₂OsBr₆ and Ba₂YIrO₆ kept their moments even with the coupling, though both are really non-magnetic (Warzanowski et al., doi:10.1103/PhysRevB.108.125120, 2023; and Hammerath et al., arXiv:1707.06027, 2017).", "Spin–orbit coupling takes the ground state's largest spin moment from 0.61 to 0.38 μB."]}, "run_times": {"this_property": ["r²SCAN single point with band energies, 7 runs (19 atoms, 392 k-points, spin-polarised): from 69 s (bands at 158 k-points) to 87 s (bands at 421 k-points) on 16 vCPUs (AMD EPYC), summing to 9.3 min.", "BoltzTraP2, band interpolation and Boltzmann transport, 3 runs (19 atoms, 9 bands): from 4 s (158 irreducible k-points) to 8 s (1,264 irreducible k-points) on 4 vCPUs (AMD EPYC), summing to 16 s.", "Together these used 2.5 vCPU-hours."]}}